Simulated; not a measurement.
{"molecule": "[LiF]2", "what": "How lithium fluoride dimer ionises, takes up an electron and breaks into ions, in the gas", "formula": "F2Li2", "about": "Each species is calculated as one molecule in vacuum, in its lowest form found. Molecules are chosen to fill series, and some have never been made.", "series": ["The ions of the dimer of LiX, in the gas", "Ions by the loss of a monomer from the dimer of LiX, in the gas"], "method": {"program": "PySCF 2.15.1, with density fitting. Our own code converges most of its orbitals, by direct minimisation, moves the atoms, and does some of its sums in a faster order.", "structures": "Relaxed in ωB97X-D3(BJ) and def2-TZVP (def2-SVP on C and H past 12 atoms), with core potentials beyond Kr, and with diffuse s and p functions for an anion. Differences of its forces gave the harmonic vibrations. Hirshfeld's charges and spins rest on spherical, spin-restricted Hartree–Fock atoms in their ground configurations, with fractional fillings.", "search": "A neutral's shapes, conformers and spins were searched with the learned potential OrbMol-v2, and then with DFT. Each ion was relaxed in its likely spins, first in def2-SVP, from the neutral's structure, from forms that the potential proposed and, with up to 8 atoms, from stretched and bent ones. It's the lowest form that any start reached, even if its bonds changed. Other isomers weren't searched for, and may lie lower.", "energies": "Differences of single points on those structures, with all electrons and scalar relativity (X2C), in x2c-TZVPPall with diffuse s, p and d functions (on H, x2c-TZVPall with a diffuse s). Each electronic state is the lowest found in ωB97X-D3(BJ), and the other methods start from it. Open shells are unrestricted, and so is a singlet where that was found to lower it. The main method is ωB97M-V, whose VV10 term is added after convergence, and B2GP-PLYP is a double hybrid. Each species has the spin that is lowest in ωB97M-V, unless all three other functionals put another lower. PBE0, and r²SCAN more so, tend to spread a hole or an extra electron too widely, which makes such ions too stable. An anion counts only if it holds its electron, in ωB97M-V and at its own structure, since the energy of one that doesn't depends on the basis.", "CCSD(T)": "On BHandHLYP's determinant of the same state, in x2c-QZVPPall with diffuse s to f functions (on H, x2c-TZVPPall with diffuse s and p). The empty orbitals are cut to the natural ones with fillings over about 10⁻⁴, and MP2 adds the rest. The valence is correlated, with the outer core of groups 1 to 12 and the filled d shell of groups 13 and 14. It isn't extrapolated to a complete basis.", "shared_terms": "Every method's value includes the same spin–orbit shift, from two-component X2C with Boettger's screening, in a split-valence basis, with 30% exact and 70% non-collinear Slater exchange, whose spin part is scaled where a transition metal's spin would otherwise change. In tests that scaling itself lowered a state by up to 0.14 eV (2% of an ionisation energy), and which states had it isn't recorded. The shift can also miss much of a degenerate level's lowering, which matters most in small radicals of heavy metals. Adiabatic values and thresholds are for 0 K, with the same unscaled zero-point energies. Vertical ones have none. An affinity is positive where the anion lies below the neutral.", "neutrals_whose_search_was_refined_in_PBE0-D3(BJ)_in_dft": ["[LiF]2", "LiF"]}, "checks_against_measurements": ["On 58 measured vertical ionisation energies of main-group molecules (all closed-shell, and mostly halides, hydrides and organics), ωB97M-V is off by a mean of 0.14 eV (1.3%), which passes the limit of 3% that was set beforehand, as do its trends. It had no case like this one, so this counts as unchecked.", "On 34 measured adiabatic ionisation energies of main-group molecules (mostly small hydrides, halides and alkyls, and none of Ga, In, Sn or Zn), ωB97M-V is off by a mean of 0.16 eV (1.6%), which passes the limit of 3% that was set beforehand, as do its trends. It had no case like this one, so this counts as unchecked.", "On 16 measured thresholds of dissociative ionisation (of halomethanes, three hydrides and three carbonyls), ωB97M-V is off by a mean of 0.25 eV (2.1%), which passes the limit of 3% that was set beforehand, as do its trends. It had no case like this one, so this counts as unchecked.", "Vertical affinities and the other thresholds have no check of their own."], "check_of_the_search": "120 of these molecules, of up to 25 atoms, were drawn at random and calculated again from other starts, with twice the search. Of 63 main-group ones, 59 kept their ionisation energies and adiabatic affinity within 0.05 eV (about 0.5% of an ionisation energy), and in 1 a value changed by over 0.2 eV or only one search found the ion. Of 57 with a transition metal, 54 kept their ionisation energies and adiabatic affinity within 0.05 eV (about 0.5% of an ionisation energy), and in none a value changed by over 0.2 eV or only one search found the ion.", "check_in_a_second_code": "Psi4 1.11 repeated ωB97M-V's single points for 56 small molecules drawn at random, from its own first guess and with no search for the electronic state. Of 99 adiabatic ionisation energies and affinities, 88 agree within 0.02 eV (about 0.2% of an ionisation energy, or 1% of an affinity), and 9 differ by over 0.1 eV. In 8 of those Psi4's total energies are the higher, as they would be if it stopped in a higher state. The median difference is 0.3 meV. ", "doubts": ["Some of these results are doubtful; see the notes after them."], "ionisation": {"vertical_ionisation_energy": {"eV": {"ωB97M-V": 12.05, "PBE0-D3(BJ)": 11.68, "r²SCAN-D4": 11.34, "B2GP-PLYP-D3(BJ)": 12.26, "CCSD(T)": 12.52}, "agreement": "They agree on its sign, and span 1.18 eV (10% of ωB97M-V's).", "of_which_eV": {"spin–orbit": 0.0}}, "adiabatic_ionisation_energy": {"eV": {"ωB97M-V": 10.35, "PBE0-D3(BJ)": 10.17, "r²SCAN-D4": 9.92, "B2GP-PLYP-D3(BJ)": 10.58, "CCSD(T)": 10.72}, "agreement": "They agree on its sign, and span 0.80 eV (8% of ωB97M-V's).", "of_which_eV": {"zero-point": -0.05, "spin–orbit": 0.0}}, "the_ion's_relaxation_from_the_neutral's_structure_in_ωB97M-V_eV": -1.64, "the_orbital_that_is_emptied_in_ωB97M-V": {"percent_on": {"F 2p": 99}, "rms_radius_Å": 1.5, "without_that_electron_it_is_a": "doublet"}}, "attachment": {"notes": ["At the neutral's structure, [(LiF)2]⁻ isn't bound in these calculations, so no vertical affinity is given.", "The lowest form found of [(LiF)2]⁻ doesn't hold its electron in ωB97M-V."]}, "breaking": {"a_threshold_is": "The least energy that an electron has to bring, for two parts at rest in their lowest forms. An ion can appear later than that, since no barrier or rate of breaking is calculated, and attachment happens only at the molecule's resonances, which aren't calculated either. A negative threshold means that the step gives out energy. To break a bond into neutrals or an ion pair, an electron usually has to excite the molecule first, which can take several eV more than the energy given. Only the breaks that are listed were calculated, and another, such as one within a ligand or the loss of H2 or HX, may need less.", "breaks": [{"parts": [{"species": "LiF", "name": "lithium fluoride", "spins": {"LiF": "singlet", "LiF⁺": "doublet", "LiF⁻": "doublet"}, "in_ωB97M-V_eV": {"adiabatic ionisation energy": 10.96, "adiabatic electron affinity": 0.21}}], "thresholds": [{"bond dissociation energy at 0 K": "[LiF]2 → LiF + LiF", "eV": {"ωB97M-V": 2.56, "PBE0-D3(BJ)": 2.58, "r²SCAN-D4": 2.6, "B2GP-PLYP-D3(BJ)": 2.62, "CCSD(T)": 2.61}, "agreement": "They agree on its sign, and span 0.06 eV (2% of ωB97M-V's).", "of_which_eV": {"zero-point": -0.08, "spin–orbit": 0.0}}, {"dissociative ionisation": "e⁻ + [LiF]2 → LiF⁺ + LiF + 2 e⁻", "eV": {"ωB97M-V": 13.52, "PBE0-D3(BJ)": 13.48, "r²SCAN-D4": 13.48, "B2GP-PLYP-D3(BJ)": 13.62, "CCSD(T)": 13.61}, "agreement": "They agree on its sign, and span 0.14 eV (1% of ωB97M-V's).", "of_which_eV": {"zero-point": -0.12, "spin–orbit": 0.0}, "dissociation_energy_of_[(LiF)2]⁺_into_these_in_ωB97M-V_eV": 3.17}, {"dissociative attachment": "e⁻ + [LiF]2 → LiF⁻ + LiF", "eV": {"ωB97M-V": 2.35, "PBE0-D3(BJ)": 2.11, "r²SCAN-D4": 2.2, "B2GP-PLYP-D3(BJ)": 2.26, "CCSD(T)": 2.24}, "agreement": "They agree on its sign, and span 0.24 eV (10% of ωB97M-V's).", "of_which_eV": {"zero-point": -0.09, "spin–orbit": 0.0}}, {"ion pair": "e⁻ + [LiF]2 → LiF⁺ + LiF⁻ + e⁻", "eV": {"ωB97M-V": 13.31, "PBE0-D3(BJ)": 13.01, "r²SCAN-D4": 13.08, "B2GP-PLYP-D3(BJ)": 13.26, "CCSD(T)": 13.25}, "agreement": "They agree on its sign, and span 0.30 eV (2% of ωB97M-V's).", "of_which_eV": {"zero-point": -0.13, "spin–orbit": 0.0}}]}]}, "structures": [{"species": "[LiF]2", "spin": "singlet", "in_ωB97X-D3(BJ)": {"parts": [{"part": "Li", "count": 1, "Hirshfeld_charge_e": 0.53}, {"part": "Li", "count": 1, "distances_Å": {"Li–Li": 2.228}, "Hirshfeld_charge_e": 0.53}, {"part": "F", "count": 2, "distances_Å": {"Li–F": [1.729, 1.73]}, "Hirshfeld_charge_e": -0.53}], "zero_point_energy_eV": 0.196, "harmonic_wavenumbers_cm⁻¹": "294 372 564 578 675 680", "atoms_Å": "Li 0.000 0.000 0.000; F 1.259 -0.217 -1.165; Li 1.098 -1.844 -0.599; F -0.162 -1.627 0.565"}}, {"species": "[(LiF)2]⁺", "spin": "doublet", "⟨S²⟩_in_ωB97M-V": 0.76, "starts_relaxed": {"by the learned potential": 14, "by DFT": 6}, "in_ωB97X-D3(BJ)": {"parts": [{"part": "Li", "count": 1, "Hirshfeld_charge_e": 0.69, "Hirshfeld_spin": 0.0}, {"part": "Li", "count": 1, "distances_Å": {"Li–Li": 3.147}, "Hirshfeld_charge_e": 0.69, "Hirshfeld_spin": 0.0}, {"part": "F", "count": 2, "distances_Å": {"Li–F": [1.842, 1.845]}, "Hirshfeld_charge_e": -0.19, "Hirshfeld_spin": 0.5}], "zero_point_energy_eV": 0.144, "harmonic_wavenumbers_cm⁻¹": "156 270 351 448 530 573", "atoms_Å": "Li 0.000 0.000 0.000; F -0.013 0.169 1.837; Li -1.653 0.367 2.653; F -1.646 0.192 0.813"}}], "notes_on_the_results": {"doubts": ["ωB97M-V is 0.48 eV from CCSD(T) for the vertical ionisation energy (and over 0.35 eV for the adiabatic ionisation energy), so the main value is unsure.", "In PBE0-D3(BJ) and r²SCAN-D4, [(LiF)2]⁺ at the neutral's structure slid away from the electronic state that it started in."]}, "run_times": ["ωB97X-D3(BJ) relaxations of a neutral species, with its vibrations, and its single points in four functionals and with spin–orbit coupling, and its ions at that structure, its Hartree–Fock orbitals and its dipole in small fields, in PySCF, 2 runs (2 to 4 atoms): 26 to 86 s each on 4 vCPUs (AMD EPYC, Intel Xeon).", "CCSD(T) in a quadruple-zeta basis, in PySCF, 5 runs (2 to 4 atoms): 7 to 35 s each on 4 vCPUs (AMD EPYC).", "search over the ions' shapes, conformers and spins, with the learned potential OrbMol-v2 (4 atoms): 23 s on 4 vCPUs (AMD EPYC).", "ωB97X-D3(BJ) relaxations of a cation, with its vibrations, and its single points in four functionals and with spin–orbit coupling, in PySCF, 2 runs (2 to 4 atoms): 18 to 86 s each on 4 vCPUs (AMD EPYC).", "ωB97X-D3(BJ) relaxations of an anion, in PySCF (4 atoms): 99 s on 4 vCPUs (AMD EPYC).", "ωB97X-D3(BJ) relaxations of an anion, with its vibrations, and its single points in four functionals and with spin–orbit coupling, in PySCF (2 atoms): 33 s on 4 vCPUs (AMD EPYC)."]}